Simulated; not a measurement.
{"formula": "CaTi2O4", "space_group": "Cmcm", "property": "barrier to an ion's migration", "of": {"ion": "Ca", "charge": 2, "mechanism": "vacancy", "path": "the easiest"}, "method": {"name": "r²SCAN+U (U = 1.4 eV on Ti) in a supercell, on paths from nudged elastic bands in the learned potential PET-OMat", "program": "The DFT code, with UPET 0.3.1 and ASE 3.30 for the paths"}, "notes": ["The barrier is the least energy, above the lowest form of one isolated vacancy, at which the hops that were found join into an endless path. The energy to make the vacancy, its binding to other defects, and zero-point motion are left out.", "The supercell has 84 atoms and repeats every 9.2 Å, with the crystal's lattice held. The vacancy is made by removing Ca²⁺, against a uniform background charge, so no polaron goes with it.", "The potential's own values and the size corrections come from structures that the learned potential PET-OMat relaxed and DFT didn't. The potential was trained on PBE, and has no notion of charge.", "Each energy has its own size correction, for the strain between the defect and its periodic copies, which the potential finds in a cell of 252 atoms. By a sum over point charges, the charge's interaction with its copies makes the barrier too high by about 0.7 eV divided by the static permittivity, which wasn't calculated.", "PET-OMat takes no spins as input, and learned mostly from parallel ones.", "Fixed settings of the search for hops, unless a run says otherwise: BFGS relaxes the defect's forms to 0.015 eV/Å or for 150 steps, whichever comes first. A band starts with 5 to 9 images between its ends, and has springs of 1 eV/Å² and the improved tangent. FIRE moves it to 0.3 eV/Å or for 25 steps, and then, with its top image climbing and looser limits for the others, to 0.04 eV/Å or for 80 steps. A band that passes a resting place is split there. A top image that hasn't settled is then moved on its own, by BFGS. A hop is given up if its ends relax to other places, if over 0.12 eV/Å is left on its top image, or if an atom jumps over 2.2 Å between images. In a larger cell BFGS relaxes each form and saddle to 0.01 eV/Å or for 110 steps, with a saddle kept from moving along its band. Any band still running 120 minutes into the search is stopped, and so is any relaxation at 180 minutes.", "Fixed settings of DFT's correction of a hop: it takes up to 10 quasi-Newton steps, which start from the potential's force constants and move no atom over 0.2 Å. They end once the next is predicted to change the energy by under 0.02 eV, or 0.06 after the last that is allowed, and that change is added. A saddle whose first forces reach 0.15 eV/Å (rms) is also tested by a step off it, if any step is left.", "The remaining notes are on the crystal's structure and ground state.", "r²SCAN+U can choose the wrong magnetic order, or give one to a crystal that really has none.", "A U can give moments to a compound with one d electron that really has none, as it does the metal SrVO₃, and VO₂, whose ions really pair."], "caution": "Some of these results are doubtful; see the notes after them.", "values": {"barrier_eV": 1.69, "path_crosses_the_crystal": "along a", "hops_calculated_in_DFT": [{"between": "two Ca sites", "length_Å": 3.09, "direction": "along a", "saddle_above_the_lowest_form_eV": 1.69}], "neighbours_of_the_moving_ion": {"at_the_limiting_saddle": "3 O at 2.09 to 2.13 Å and 8 Ti at 3.09 to 3.59 Å", "nearest_other_atom_there": "O at 3.15 Å", "nearest_O_there_had_they_not_moved": "1.64 to 1.89 Å", "nearest_O_when_it_is_on_its_lattice_site": "6 at 2.33 to 2.39 Å"}, "size_correction_in_the_barrier_eV": -0.05, "by_the_learned_potential_alone": {"barrier_eV": 1.48, "energies_along_the_limiting_hop_without_size_correction_eV": [0.0, 0.38, 1.12, 1.53, 1.1, 0.37, 0.0], "limiting_hop_bows_by_Å": 0.0}}, "structure": {"cell": {"a": 3.094, "b": 10.025, "c": 9.986}, "sites": [["Ca", "4c", 0, 0.1142, 0.25], ["Ti", "8f", 0, 0.368, 0.0678], ["O", "4a", 0, 0, 0], ["O", "4c", 0, 0.4408, 0.25], ["O", "8f", 0, 0.2722, 0.6072]], "relaxed_in": "r²SCAN+U (U = 1.4 eV on Ti)", "starting_structure": "a measured one from the Crystallography Open Database"}, "ground_state": {"method": "r²SCAN+U", "program": "dft", "energy_above_hull_meV_per_atom": 0, "magnetic_order": "antiferromagnetic"}, "notes_on_the_results": {"notes": ["The supercell's net moment is 0.0 μB with the vacancy at rest, and 0.0 at the saddle. Each was started from one pattern of spins, and other states of the spins or orbitals, which weren't searched, could shift the barrier.", "On the potential's vacancy and saddle, r²SCAN+U found forces of 0.22 eV/Å (rms). Relaxing them in r²SCAN+U moved atoms by up to 0.06 Å. That took 4 steps for the vacancy and 3 steps for the saddle.", "By the potential alone, on structures that it relaxed and with its size corrections, joining hops into one network in the ac plane takes 3.8 eV more than its own easiest path. The search tries no hop longer than 6.3 Å, and that network's highest hop is nearly that long, so it may have missed a lower path.", "No barrier is given for all three directions, since the search in the learned potential found no path in all three directions among the hops of up to 6.3 Å that it screened. It dropped 2 of those, for lying over about 5 eV halfway or for sliding to another resting place. Longer hops weren't tried.", "In the supercell the potential has 1.53 eV for the saddle that limits its own easiest path, and on the same structures, with no atom moved, a second potential, MACE-MPA-0, has 1.33 eV.", "The search follows a limited number of forms and hops, and can miss a lower path. Of 4 candidate hops, 2 were followed to a saddle.", "The remaining notes are on the crystal's structure and ground state.", "Only estimates put some other structures of this formula higher, so one may still be lower. They rest on stored DFT results in the DFT code's r²SCAN+U+rVV10, shifted by a fit to the scale of the DFT code's r²SCAN+U. Only the shift depends on structures that a learned potential relaxed.", "The lowest calculated mixture of competing phases rests on the fitted energy of Ti, with which that metal's compounds are usually off by 0.1 eV for each of its atoms, and seldom by over 0.3. Alloys and other metal-rich compounds of Ti are left out in r²SCAN+U, and one of them might lower the mixture."]}, "run_times": {"this_property": ["The learned potential PET-OMat, relaxations and nudged elastic bands for a vacancy's hops (83 atoms, at least 2 paths, minima and saddles relaxed again with 251 atoms): 22 min on 16 vCPUs (AMD EPYC).", "The learned potential PET-OMat, finite-difference Hessian to precondition DFT's steps, 2 runs (83 atoms): 54 to 57 s each on 4 vCPUs (AMD EPYC).", "r²SCAN+U single point, 10 runs (83 atoms, 1 k-point, spin-polarised, charged cell): 57 to 66 s each on 4 vCPUs (AMD EPYC), summing to 10 min.", "Together these used 6.6 vCPU-hours."]}}